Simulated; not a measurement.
{"formula": "Hf4C2BiSb", "space_group": "P-6m2", "property": "relaxed structure and formation energy", "method": {"name": "r²SCAN", "program": "dft", "known_error": "On compounds other than oxides and halides in our tests, it missed measured formation enthalpies by 0.06 eV per atom and volumes by 1.6% on average. Its competing phases and elements may have used any of our builds. Put on one zero, their energies agreed within 0.13 meV per atom in nine of ten, but about one magnetic run in fifty ended in another state."}, "notes": ["A learned potential took the relaxation's first steps, and DFT finished it. No distortion of lower symmetry was looked for, except any that an order of spins or orbitals brings, so the crystal may be unstable against one.", "The values with spin–orbit coupling rest on a further run, with no atom moved. All the others leave it out.", "The hull is built from a list of measured and predicted phases of these elements, in the same method. Most of those were relaxed by a learned potential and then loosely by DFT, which in a few left the potential's cell as it was.", "In our tests the cohesive energies of 22 transition metals missed by 0.4 eV per atom on average, and a compound carries its elements' errors in proportion.", "Without spin–orbit coupling, which lowers free atoms of Tl, Pb, Bi and Po, the cohesive energy is too high.", "The states at the Fermi level are averaged over about 0.1 eV.", "A label such as Hf1 counts that element's sites, in the structure's order.", "Our list of phases has no other structure of this formula, so none was compared."], "values": {"formation_energy_eV_per_atom": -0.747, "energy_above_hull_meV_per_atom": 45, "cohesive_energy_eV_per_atom": 6.43, "band_gap_eV": 0.0, "states_at_fermi_level_per_eV_per_atom": 0.39, "unenhanced_sommerfeld_coefficient_mJ_per_K2_per_mol_of_atoms": 0.93, "density_g_per_cm3": 12.51, "volume_Å3_per_atom": 17.74, "magnetic_order": "none", "formation_energy_with_spin_orbit_eV_per_atom": -0.739, "band_gap_with_spin_orbit_eV": 0.0, "states_at_fermi_level_with_spin_orbit_per_eV_per_atom": 0.4, "dimensions_of_bonding": 3, "is_polar": false, "nearest_neighbours_Å": {"Hf–C": 2.3, "Hf–Sb": 2.97, "Hf–Bi": 3.1}, "neighbours": {"Hf1": "3 C at 2.32 Å, 3 Sb at 2.97 Å and 9 Hf (3 at 3.08 and 6 at 3.43 Å)", "Hf2": "3 C at 2.30 Å, 9 Hf (3 at 3.08 and 6 at 3.43 Å) and 3 Bi at 3.10 Å", "C": "6 Hf (3 at 2.30 and 3 at 2.32 Å) [CHf₆ octahedron, angles 84 to 97°]", "Bi": "6 Hf at 3.10 Å and 6 Bi at 3.43 Å [anticuboctahedron]", "Sb": "6 Hf at 2.97 Å and 6 Sb at 3.43 Å"}, "lowest_mixture_of_other_formulas": [{"formula": "Hf6C5", "space_group": "C2/m", "share_of_atoms": 0.344, "formation_energy_eV_per_atom": -1.04, "structure_is_from": "Alexandria"}, {"formula": "Hf2CBi2", "space_group": "R-3m", "share_of_atoms": 0.312, "formation_energy_eV_per_atom": -0.621, "structure_is_from": "Alexandria"}, {"formula": "HfSb", "space_group": "Cmcm", "share_of_atoms": 0.188, "formation_energy_eV_per_atom": -0.624, "structure_is_from": "the Materials Project"}, {"formula": "Hf3CSb", "space_group": "Cmcm", "share_of_atoms": 0.156, "formation_energy_eV_per_atom": -0.791, "structure_is_from": "Alexandria"}], "energy_above_that_mixture_meV_per_atom": 45}, "structure": {"cell": {"a": 3.434, "c": 13.897}, "sites": [["Hf", "2g", 0, 0, 0.3408], ["Hf", "2h", "1/3", "2/3", 0.1711], ["C", "2i", "2/3", "1/3", 0.2547], ["Bi", "1a", 0, 0, 0], ["Sb", "1d", "1/3", "2/3", 0.5]], "relaxed_in": "r²SCAN", "before_relaxation": {"source": "a calculated one from the Open Quantum Materials Database", "space_group": "P-6m2", "cell": {"a": 3.428, "c": 14.076}, "sites": [["Hf", "2g", 0, 0, 0.3402], ["Hf", "2h", "1/3", "2/3", 0.1722], ["C", "2i", "2/3", "1/3", 0.2549], ["Bi", "1a", 0, 0, 0], ["Sb", "1d", "1/3", "2/3", 0.5]]}}, "notes_on_the_results": {"notes": ["Through its 3 C, each Hf shares edges with 3 Hf, and corners with 9 Hf (Hf–C–Hf 96 to 179°). That count leaves out Bi and Sb.", "The formation energy is relative to hcp Hf, graphite, rhombohedral Bi and rhombohedral Sb.", "No lower state came from starting with parallel spins."]}, "run_times": {"relaxation_and_ground_state": ["The learned potential PET-MAD, first guess at the structure, which DFT may not use (8 atoms): 11 s on 4 vCPUs (AMD EPYC).", "r²SCAN single point, 5 runs (8 atoms): from 11 s (300 k-points, light settings) to 24 s (784 k-points) on 4 vCPUs (AMD EPYC), summing to 87 s.", "r²SCAN relaxation (8 atoms, 363 k-points, 5 steps): 26 s on 4 vCPUs (AMD EPYC).", "r²SCAN relaxation (8 atoms, 784 k-points, 4 steps): 15 s on 16 vCPUs (AMD EPYC).", "r²SCAN single point with band energies (8 atoms, 432 k-points, bands at 144 k-points): 40 s on 4 vCPUs (AMD EPYC).", "r²SCAN single point with density of states (8 atoms, 243 k-points, 1,944-point k-mesh for the density of states): 28 s on 4 vCPUs (AMD EPYC).", "r²SCAN+SOC single point with density of states (8 atoms, 243 k-points, 1,944-point k-mesh for the density of states): 29 s on 16 vCPUs (AMD EPYC).", "Together these used 25 vCPU-minutes."]}}